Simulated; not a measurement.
{"formula": "SrO", "space_group": "Fm-3m", "property": "the optical frequencies, with the atoms that move in each", "method": {"name": "lattice dynamics at Γ, starting from the crystal as relaxed in vdW-DF3-opt2", "program": "VASP 6.6.1", "run_in": "vdW-DF3-opt2", "as_run": ["VASP calculated the vibrations at Γ from displacements in vdW-DF3-opt2, for the relaxed crystal."], "in_general": "The harmonic frequencies at the zone centre of the primitive cell are calculated in the ground state's own method and magnetic order, for a metal or an insulator. They leave out the longitudinal shift, anharmonicity and the rest of the zone, so they can't show that a crystal is stable. Against 15 or more crystals' measurements, r²SCAN's and HSE06's highest frequency was typically 2 or 3% off, more if soft. Our DFT code gives the force constants, or VASP the forces on displaced atoms, from which our own scripts take them. The scripts impose the crystal's symmetry and the acoustic sum rule, and find the modes."}, "notes": ["VASP calculated the vibrations at Γ from displacements in vdW-DF3-opt2, for the relaxed crystal."], "structure": {"cell": {"a": 5.147}, "sites": [["Sr", "4a", 0, 0, 0], ["O", "4b", 0.5, 0.5, 0.5]], "relaxed_in": "vdW-DF3-opt2", "starting_structure": "a measured one from the Crystallography Open Database"}, "values": {"lowest_optical_vibration_at_Γ_in_cm⁻¹": 213, "highest_vibration_at_Γ_without_the_longitudinal_shift_in_cm⁻¹": 213}, "notes_on_the_results": {"notes": ["Optical vibrations at Γ in cm⁻¹: 213 (×3). Its kinetic energy is 85% O and 15% Sr. In a polar crystal these are the transverse frequencies.", "Each element's frequency in cm⁻¹, if one of its atoms moved in every primitive cell, all in step, with the other atoms held, as a root mean square over sites and directions: Sr 84 and O 196. That leaves out the forces between an atom and its own copies, the nearest 3.6 Å away, so an atom that moved alone could be far faster. The root mean square of all the frequencies at Γ, with the three acoustic ones as zero, is 151 cm⁻¹."]}, "run_times": {"this_calculation": ["VASP, vdW-DF3-opt2 forces in one displaced cell for Γ phonons, 2 runs (2 atoms, 7×7×7 k-mesh): 33 s each on 16 vCPUs (AMD EPYC)."]}}